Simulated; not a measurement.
{"formula": "ScMoO4F", "space_group": "C2/m", "property": "phonon spectrum", "method": {"name": "harmonic phonons by finite displacements in r²SCAN", "program": "The DFT code for the forces and phonopy 4.13 for the dynamical matrices, with our own scripts for the force constants, their interpolation and the sums", "known_error": "In our tests of r²SCAN on insulators without moments, the highest optical frequency at Γ, without any longitudinal shift, was typically 1.3% from the measured one (91 crystals) and the entropy at 298 K 1.2% (62), with nine in ten within about 6 and 4%, but one soft polar mode was 30% too low. Those tests had phonopy's usual interpolation, and not this one, which hasn't been tested against measurement. It's least sure for the softest sound waves, which it can make too stiff or too soft, and so for the displacements, above all in layers, chains or molecules."}, "notes": ["The force constants are from frozen waves at 6 distinct wavevectors, on a superlattice that is at least 11 Å across. 2 further waves were calculated apart, and the interpolation doesn't use them.", "The LO–TO splitting is from Born charges and ε∞ found by perturbation theory with r²SCAN.", "The optical frequencies at Γ are without the shift of the longitudinal modes.", "The sums over the modes are given whether or not the crystal survives to each temperature, and leave out anharmonicity and thermal expansion.", "An instability between the calculated wavevectors could be missed, as could a weak one to a uniform strain.", "The Debye temperature is that of a Debye spectrum with the same mean frequency, and can lie far from the usual one, which rests on the sound waves.", "A negative frequency is an imaginary one.", "Wavevectors q are in the reciprocal axes of the conventional cell.", "The remaining notes are on the crystal's structure and ground state.", "In a wide-gap oxide of Ti, V, Nb, Ta, Mo or W, the gap in r²SCAN is typically 0 to 15% below the measured edge of absorption, by our tests."], "caution": "Some of these results are doubtful; see the notes after them.", "values": {"has_imaginary_modes": null, "highest_frequency_cm-1": 1006, "optical_frequencies_at_gamma_cm-1": [31, 49, 64, 78, 93, 111, 133, 158, 166, 200, 202, 209, 223, 233, 286, 289, 307, 309, 320, 321, 332, 333, 341, 346, 350, 356, 359, 374, 406, 416, 474, 819, 820, 829, 833, 834, 914, 984, 996], "highest_longitudinal_frequency_at_gamma_cm-1": 1006, "frequencies_at_zone_boundary_cm-1": {"q = (0, 0, 1/2)": [16, 28, 45, 53, 73, 86, 88, 97, 106, 125, 138, 147, 200, 200, 212, 229, 261, 282, 294, 308, 313, 316, 327, 327, 332, 338, 347, 349, 356, 364, 393, 411, 478, 502, 818, 821, 827, 833, 836, 981, 993, 999], "q = (1/2, 1/2, 1/2)": [40, 59, 62, 78, 106, 111, 119, 126, 134, 138, 166, 173, 214, 221, 221, 243, 248, 256, 266, 297, 297, 302, 309, 316, 331, 345, 347, 353, 360, 389, 393, 395, 468, 483, 817, 821, 826, 829, 948, 960, 988, 1000], "q = (1, 0, 1/2)": [42, 44, 46, 72, 100, 103, 111, 117, 132, 151, 175, 178, 193, 198, 210, 237, 244, 286, 288, 288, 298, 298, 311, 314, 329, 345, 346, 347, 361, 366, 400, 401, 441, 476, 828, 828, 832, 842, 948, 953, 976, 985], "q = (1/2, 1/2, 0)": [50, 60, 82, 89, 96, 108, 111, 132, 134, 140, 162, 170, 210, 221, 231, 248, 251, 256, 271, 286, 293, 307, 318, 319, 331, 339, 343, 350, 375, 376, 393, 421, 454, 475, 821, 822, 827, 829, 932, 972, 988, 999], "q = (1, 0, 0)": [65, 66, 66, 73, 91, 96, 97, 125, 134, 154, 162, 173, 187, 196, 211, 220, 232, 281, 286, 289, 295, 307, 320, 321, 329, 341, 345, 353, 362, 370, 392, 404, 444, 480, 825, 829, 830, 845, 937, 963, 982, 983]}, "dispersion_cm-1": {"(ζ, 0, 0)": {"ζ = 0": [0, 0, 0, 31, 49, 64, 78, 93, 111, 133, 158, 166, 200, 202, 218, 223, 253, 289, 290, 307, 309, 320, 321, 332, 333, 341, 346, 350, 356, 368, 374, 415, 474, 493, 819, 829, 833, 834, 879, 962, 996, 1005], "ζ = 1/2*": [40, 52, 64, 78, 82, 87, 93, 111, 112, 120, 162, 167, 199, 200, 207, 232, 249, 285, 288, 301, 305, 313, 319, 325, 326, 344, 346, 350, 358, 367, 394, 419, 451, 481, 824, 827, 831, 840, 903, 965, 987, 996], "ζ = 1": [65, 66, 66, 73, 91, 96, 97, 125, 134, 154, 162, 173, 187, 196, 211, 220, 232, 281, 286, 289, 295, 307, 320, 321, 329, 341, 345, 353, 362, 370, 392, 404, 444, 480, 825, 829, 830, 845, 937, 963, 982, 983]}, "(0, ζ, 0)": {"ζ = 0": [0, 0, 0, 31, 49, 64, 78, 93, 111, 133, 158, 166, 201, 209, 217, 223, 233, 286, 290, 307, 309, 321, 329, 332, 341, 346, 350, 356, 359, 374, 406, 416, 441, 474, 819, 820, 829, 833, 914, 983, 984, 996], "ζ = 1/2*": [52, 56, 72, 88, 101, 105, 113, 132, 136, 139, 159, 172, 203, 227, 230, 240, 252, 255, 272, 285, 301, 309, 317, 317, 326, 343, 346, 358, 364, 382, 400, 428, 431, 478, 819, 825, 830, 833, 942, 978, 978, 992], "ζ = 1": [65, 66, 66, 73, 91, 96, 97, 125, 134, 154, 162, 173, 187, 196, 211, 220, 232, 281, 286, 289, 295, 307, 320, 321, 329, 341, 345, 353, 362, 370, 392, 404, 444, 480, 825, 829, 830, 845, 937, 963, 982, 983]}, "(0, 0, ζ)": {"ζ = 0": [0, 0, 0, 31, 49, 64, 78, 93, 111, 134, 158, 166, 200, 202, 223, 228, 237, 289, 292, 307, 309, 320, 321, 332, 333, 341, 346, 350, 356, 362, 374, 414, 474, 524, 819, 821, 829, 833, 834, 980, 996, 999], "ζ = 1/4*": [-2, 18, 44, 46, 61, 72, 80, 93, 104, 135, 146, 157, 200, 207, 208, 233, 250, 286, 293, 307, 309, 315, 326, 329, 334, 339, 347, 350, 358, 360, 384, 413, 476, 514, 818, 821, 828, 833, 835, 981, 994, 999], "ζ = 1/2": [16, 28, 45, 53, 73, 86, 88, 97, 106, 125, 138, 147, 200, 200, 212, 229, 261, 282, 294, 308, 313, 316, 327, 327, 332, 338, 347, 349, 356, 364, 393, 411, 478, 502, 818, 821, 827, 833, 836, 981, 993, 999]}}, "density_of_states": {"bin_width_cm-1": 100, "percent_of_modes": [14, 16, 19, 25, 7, 0, 0, 0, 10, 9, 0]}, "mean_frequency_cm-1": 369, "mean_frequency_by_element_cm-1": {"Sc": 280, "Mo": 303, "O": 426, "F": 292}, "debye_temperature_of_the_mean_frequency_K": 707, "widest_gap_cm-1": 286, "branch_groups": [{"branches": 34, "range_cm-1": [0, 531], "kinetic_energy_percent": {"O": 51, "F": 18, "Sc": 18, "Mo": 14}}, {"branches": 8, "range_cm-1": [817, 1006], "kinetic_energy_percent": {"O": 85, "Mo": 14}}], "zero_point_energy_meV_per_atom": 68.5, "vibrational_free_energy_meV_per_atom": {"50 K": 68, "100 K": 66, "200 K": 54, "298 K": 35, "600 K": -59, "1000 K": -238}, "vibrational_entropy_J_per_K_mol_atoms": {"50 K": 2.2, "100 K": 6.6, "200 K": 15.2, "298 K": 22.1, "600 K": 36.8, "1000 K": 48.8}, "isochoric_heat_capacity_J_per_K_mol_atoms": {"50 K": 4.0, "100 K": 9.1, "200 K": 15.6, "298 K": 18.9, "600 K": 22.8, "1000 K": 24.1}, "isochoric_specific_heat_at_298_K_J_per_g_K": 0.59, "mean_on_site_force_constant_N_per_m": {"Sc": 254, "Mo": 995, "O": 266, "F": 116}, "rms_displacement_along_one_axis_at_298_K_Å": null, "rms_displacement_along_one_axis_at_0_K_Å": null, "rms_displacement_by_axis_at_298_K_Å": null}, "structure": {"cell": {"a": 9.131, "b": 7.046, "c": 8.259, "beta": 118.76}, "sites": [["Sc", "4i", 0.178, 0, 0.1868], ["Mo", "4i", 0.3645, 0, 0.7054], ["O", "4i", 0.2321, 0, 0.464], ["O", "4i", 0.4257, 0, 0.2482], ["O", "8j", 0.1734, 0.296, 0.1975], ["F", "4i", 0.0756, 0, 0.9075]], "relaxed_in": "r²SCAN", "starting_structure": "a calculated one from the Open Quantum Materials Database"}, "ground_state": {"method": "r²SCAN", "program": "dft", "energy_above_hull_meV_per_atom": 19, "magnetic_order": "none"}, "notes_on_the_results": {"notes": ["For the interpolation, each force constant, apart from the dipoles' part, which is summed by Ewald's method, is shared among its pair's periodic images, with weights that fall as the seventh power of their distance, and the shares are then adjusted to meet Born and Huang's conditions of rotational invariance and zero stress. That leaves the modes at the superlattice's own wavevectors as they were calculated.", "Calculated apart, the lowest mode is 20 cm⁻¹ at q = (1/3, 0, −1/6), where the interpolation gives 20, and 33 cm⁻¹ at q = (1/4, 0, −1/2), where the interpolation gives 30.", "No mode is imaginary at the wavevectors that were calculated. Between them the interpolation dips to 12i cm⁻¹ in a few modes, which is probably its own error.", "The zone's boundary is listed only where a wave doubles the cell. The softest mode there has 43% of its kinetic energy on Mo, 43% on O and 13% on Sc, and moves the atoms mostly along b. O moves furthest.", "The displacements are unsettled and may be far off, and the sums at 50 to 200 K are less sure than the rest, since they rest on the longest waves, which the interpolation makes too soft.", "A mode at Γ or on the zone's boundary is too soft, beside the calculation's noise, to be sure of its frequency or that it's real.", "The dispersion's lines are in the reciprocal axes of the conventional cell, and run from Γ up to the wave that doubles the primitive cell. A point with * is interpolated, which is least sure for the lowest branches, and can make a real mode imaginary, or an imaginary one real. At ζ = 0 the longitudinal modes have their shift for that direction. Here the interpolation may well make the lowest modes too soft.", "The remaining notes are on the crystal's structure and ground state.", "The crystal's relaxation moved far from the starting structure."]}, "run_times": {"this_property": ["r²SCAN single point, 29 runs (14 atoms): from 19 s (4×4×4 k-mesh) to 56 s (48 k-points) on 4 vCPUs (Intel Xeon), summing to 17 min.", "r²SCAN single point, 107 runs: from 7 s (28 atoms, 32 k-points) to 2.6 min (112 atoms, 6 k-points) on 16 vCPUs, summing to 51 min.", "r²SCAN DFPT permittivity and Born charges with their ground state (14 atoms, 45 k-points, further k-points of its own for the field's response): 24 s on 16 vCPUs (Intel Xeon).", "phonopy, phonon spectrum and thermal properties from given force constants (14 atoms): 6 s on 4 vCPUs (AMD EPYC).", "phonopy, phonon spectrum and thermal properties from given force constants (14 atoms): 47 s on 1 vCPU (Intel Xeon).", "phonopy, phonon density of states from given force constants (14 atoms): 16 s on 1 vCPU (Intel Xeon).", "phonopy, phonon dispersion from given force constants (14 atoms): 1 s on 1 vCPU (Intel Xeon).", "Together these used 15 vCPU-hours."]}}